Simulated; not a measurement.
{"formula": "Mg7Si2O8(OH)6", "space_group": "P6_3", "property": "phonon spectrum", "method": {"name": "harmonic phonons by finite displacements in r²SCAN", "program": "The DFT code for the forces and phonopy 4.13 for the interpolation, with our own scripts for the force constants and sums", "known_error": "In our tests of r²SCAN on insulators without moments, the highest optical frequency at Γ, without any longitudinal shift, was typically 1.3% from the measured one (91 crystals) and the entropy at 298 K 1.2% (62), with nine in ten within about 6 and 4%, but one soft polar mode was 30% too low."}, "notes": ["The force constants are from frozen waves at 4 distinct wavevectors, on a superlattice that is at least 15 Å across.", "The LO–TO splitting is from Born charges and ε∞ found by perturbation theory with r²SCAN.", "The optical frequencies at Γ are without the shift of the longitudinal modes.", "The sums over the modes are given whether or not the crystal survives to each temperature, and leave out anharmonicity and thermal expansion.", "An instability between the calculated wavevectors could be missed, as could a weak one to a uniform strain.", "The Debye temperature is that of a Debye spectrum with the same mean frequency, and can lie far from the usual one, which rests on the sound waves.", "The dispersion's lines are in the reciprocal axes of the conventional cell, and run from Γ up to the wave that doubles the primitive cell. A point with * is interpolated, which is least sure for the lowest branches, and can make a real mode imaginary. At ζ = 0 the longitudinal modes have their shift for that direction. Only the lowest and the highest modes are listed, and … stands for the rest.", "The remaining notes are on the crystal's structure and ground state.", "The measured crystal that matches it was made under high pressure, and may be only metastable at normal pressure.", "The gap in r²SCAN is typically 20 to 30% too narrow, by our tests."], "structure": {"cell": {"a": 7.841, "c": 9.557}, "sites": [["Mg", "2b", "1/3", "2/3", 0], ["Mg", "6c", 0.0207, 0.2442, 0.9896], ["Mg", "6c", 0.0833, 0.4555, 0.7174], ["H", "6c", 0.0271, 0.6772, 0.8651], ["H", "6c", 0.1665, 0.4567, 0.1963], ["Si", "2a", 0, 0, 0.2004], ["Si", "2b", "1/3", "2/3", 0.4284], ["O", "2a", 0, 0, 0.37], ["O", "2b", "1/3", "2/3", 0.6023], ["O", "6c", 0.0277, 0.2011, 0.6256], ["O", "6c", 0.0984, 0.476, 0.118], ["O", "6c", 0.16, 0.708, 0.3696], ["O", "6c", 0.1684, 0.7309, 0.8625]], "relaxed_in": "r²SCAN", "starting_structure": "a measured one from the Crystallography Open Database"}, "values": {"has_imaginary_modes": false, "highest_frequency_cm-1": 3660, "optical_frequencies_at_gamma_cm-1": [135, 135, 167, 167, 179, 182, 182, 186, 191, 191, 194, 194, 200, 200, 201, 207, 215, 215, 218, 222, 222, 222, 222, 224, 230, 231, 246, 246, 248, 251, 251, 252, 267, 269, 270, 270, 277, 285, 285, 291, 291, 294, 294, 294, 300, 309, 309, 311, 318, 318, 319, 323, 323, 323, 324, 332, 332, 345, 345, 346, 346, 367, 369, 371, 371, 373, 373, 382, 384, 384, 393, 393, 396, 403, 403, 407, 407, 417, 417, 435, 435, 436, 436, 444, 444, 447, 447, 448, 448, 466, 466, 470, 472, 472, 474, 475, 475, 482, 483, 494, 494, 512, 512, 512, 512, 543, 543, 546, 548, 548, 558, 558, 564, 564, 574, 579, 579, 611, 620, 708, 708, 711, 711, 723, 760, 807, 813, 844, 845, 845, 845, 845, 860, 869, 869, 871, 871, 872, 899, 908, 908, 910, 911, 911, 913, 936, 936, 936, 936, 970, 971, 985, 1039, 1059, 1061, 1061, 1061, 1061, 1067, 3540, 3540, 3541, 3542, 3542, 3555, 3652, 3652, 3653, 3653, 3653, 3655], "highest_longitudinal_frequency_at_gamma_cm-1": 3660, "frequencies_at_zone_boundary_cm-1": {"A": [81, 81, 81, 81, 149, 149, 176, 176, 184, 184, 184, 184, 193, 193, 194, 194, 204, 204, 210, 210, 213, 213, 220, 220, 224, 224, 230, 230, 238, 238, 243, 243, 250, 250, 252, 252, 274, 274, 276, 276, 279, 279, 292, 292, 293, 293, 302, 302, 310, 310, 310, 310, 323, 323, 325, 325, 336, 336, 337, 337, 340, 340, 358, 358, 361, 361, 369, 369, 373, 373, 385, 385, 387, 387, 392, 392, 402, 402, 411, 411, 427, 427, 435, 435, 437, 437, 444, 444, 450, 450, 451, 451, 470, 470, 471, 471, 476, 476, 478, 478, 484, 484, 497, 497, 512, 512, 513, 513, 540, 540, 548, 548, 554, 554, 570, 570, 577, 577, 579, 579, 622, 622, 708, 708, 712, 712, 753, 753, 815, 815, 844, 844, 845, 845, 852, 852, 870, 870, 871, 871, 900, 900, 908, 908, 909, 909, 915, 915, 928, 928, 944, 944, 976, 976, 1032, 1032, 1055, 1055, 1065, 1065, 1066, 1066, 3539, 3539, 3542, 3542, 3555, 3555, 3652, 3652, 3653, 3653, 3654, 3654], "M": [103, 114, 119, 120, 146, 159, 165, 168, 169, 169, 176, 180, 184, 188, 195, 195, 200, 202, 210, 211, 212, 216, 216, 217, 222, 232, 233, 237, 243, 244, 247, 251, 253, 261, 263, 267, 270, 271, 272, 277, 278, 282, 283, 285, 289, 295, 298, 299, 300, 305, 311, 311, 319, 319, 324, 326, 327, 335, 335, 338, 342, 348, 349, 350, 360, 362, 362, 367, 371, 382, 383, 389, 391, 393, 400, 400, 404, 409, 409, 410, 417, 421, 432, 434, 435, 439, 440, 442, 444, 446, 450, 461, 462, 469, 469, 474, 475, 476, 481, 487, 488, 493, 496, 510, 510, 515, 522, 526, 535, 538, 547, 548, 554, 556, 562, 569, 572, 575, 582, 589, 597, 613, 709, 712, 713, 719, 728, 732, 809, 810, 836, 837, 844, 846, 856, 865, 866, 872, 874, 882, 892, 899, 905, 905, 914, 917, 921, 935, 939, 942, 944, 951, 973, 975, 984, 1029, 1054, 1055, 1065, 1066, 1068, 1072, 3539, 3540, 3542, 3543, 3546, 3548, 3650, 3650, 3655, 3656, 3658, 3659], "L": [127, 127, 136, 136, 139, 139, 145, 145, 157, 157, 177, 177, 188, 188, 199, 199, 206, 206, 214, 214, 219, 219, 225, 225, 229, 229, 236, 236, 241, 241, 250, 250, 260, 260, 266, 266, 270, 270, 274, 274, 280, 280, 284, 284, 288, 288, 293, 293, 301, 301, 309, 309, 318, 318, 322, 322, 328, 328, 337, 337, 341, 341, 355, 355, 359, 359, 364, 364, 375, 375, 380, 380, 396, 396, 403, 403, 405, 405, 416, 416, 420, 420, 431, 431, 436, 436, 440, 440, 452, 452, 457, 457, 462, 462, 472, 472, 478, 478, 482, 482, 490, 490, 502, 502, 512, 512, 528, 528, 534, 534, 549, 549, 557, 557, 564, 564, 573, 573, 584, 584, 604, 604, 710, 710, 718, 718, 730, 730, 810, 810, 838, 838, 844, 844, 862, 862, 866, 866, 881, 881, 896, 896, 905, 905, 912, 912, 926, 926, 934, 934, 953, 953, 975, 975, 1011, 1011, 1056, 1056, 1064, 1064, 1069, 1069, 3540, 3540, 3542, 3542, 3548, 3548, 3650, 3650, 3656, 3656, 3658, 3658]}, "dispersion_cm-1": {"(ζ, 0, 0)": {"ζ = 0": [0, 0, 0, 135, 135, 167, 167, 179, 182, 182, 186, 191, 193, 194, 198, 200, 200, 201, 207, 215, 216, "…", 3652, 3653, 3653, 3653, 3655, 3660], "ζ = 1/4*": [57, 60, 95, 143, 151, 160, 161, 163, 174, 175, 179, 183, 186, 191, 195, "…", 3651, 3654, 3655, 3657, 3660], "ζ = 1/2": [103, 114, 119, 121, 146, 159, 165, 168, 169, 169, 176, 180, 184, 188, 195, "…", 3650, 3655, 3656, 3658, 3659]}, "(ζ, ζ, 0)": {"ζ = 0": [0, 0, 0, 135, 135, 167, 167, 179, 182, 182, 186, 191, 193, 194, 198, 200, 200, 201, 207, 215, 216, "…", 3652, 3653, 3653, 3653, 3655, 3660], "ζ = 1/3*": [117, 117, 131, 132, 135, 135, 160, 163, 163, 177, 177, 189, 190, 190, 190, 200, 200, 205, 207, 209, 209, 215, 215, "…", 3546, 3546, 3650, 3650, 3656, 3656, 3659, 3659], "ζ = 1/2": [103, 114, 119, 120, 146, 159, 165, 168, 169, 169, 176, 180, 184, 188, 195, "…", 3650, 3655, 3656, 3658, 3659]}, "(0, 0, ζ)": {"ζ = 0": [0, 0, 0, 135, 135, 167, 167, 179, 182, 182, 187, 191, 191, 194, 194, 200, 200, 202, 207, 215, 215, 218, 222, 222, 222, 222, "…", 3555, 3652, 3652, 3653, 3653, 3654, 3655], "ζ = 1/4*": [42, 42, 78, 115, 116, 171, 179, 179, 182, 183, 184, 187, 188, 197, 198, 199, "…", 3652, 3652, 3653, 3654, 3655], "ζ = 1/2": [81, 81, 81, 81, 149, 149, 176, 176, 184, 184, 184, 184, 193, 193, 194, 194, 204, 204, 210, 210, 213, 213, 220, 220, 224, 224, 230, 230, 238, 238, 243, 243, "…", 3542, 3542, 3555, 3555, 3652, 3652, 3653, 3653, 3654, 3654]}}, "density_of_states": {"bin_width_cm-1": 200, "percent_of_modes": [9, 34, 26, 4, 15, 4, 0, 0, 0, 0, 0, 0, 0, 0, 0, 0, 0, 3, 3]}, "mean_frequency_cm-1": 702, "mean_frequency_by_element_cm-1": {"Mg": 330, "H": 1711, "Si": 586, "O": 472}, "debye_temperature_of_the_mean_frequency_K": 1347, "widest_gap_cm-1": 2467, "branch_groups": [{"branches": 122, "range_cm-1": [0, 628], "kinetic_energy_percent": {"O": 58, "Mg": 34}}, {"branches": 6, "range_cm-1": [707, 760], "kinetic_energy_percent": {"H": 79, "O": 18}}, {"branches": 2, "range_cm-1": [807, 815], "kinetic_energy_percent": {"O": 85}}, {"branches": 26, "range_cm-1": [836, 1039], "kinetic_energy_percent": {"H": 44, "O": 36, "Si": 19}}, {"branches": 6, "range_cm-1": [1054, 1072], "kinetic_energy_percent": {"H": 91}}, {"branches": 6, "range_cm-1": [3539, 3555], "kinetic_energy_percent": {"H": 94}}, {"branches": 6, "range_cm-1": [3650, 3660], "kinetic_energy_percent": {"H": 94}}], "zero_point_energy_meV_per_atom": 130.6, "vibrational_free_energy_meV_per_atom": {"50 K": 131, "100 K": 130, "200 K": 126, "298 K": 116, "600 K": 57, "1000 K": -70}, "vibrational_entropy_J_per_K_mol_atoms": {"50 K": 0.2, "100 K": 1.8, "200 K": 7.0, "298 K": 12.2, "600 K": 24.8, "1000 K": 35.7}, "isochoric_heat_capacity_J_per_K_mol_atoms": {"50 K": 0.8, "100 K": 4.3, "200 K": 11.0, "298 K": 15.1, "600 K": 20.3, "1000 K": 22.3}, "isochoric_specific_heat_at_298_K_J_per_g_K": 0.96, "mean_on_site_force_constant_N_per_m": {"Mg": 183, "H": 272, "Si": 727, "O": 333}, "rms_displacement_along_one_axis_at_298_K_Å": {"Mg": 0.075, "H": 0.142, "Si": 0.06, "O": 0.077}, "rms_displacement_along_one_axis_at_0_K_Å": {"Mg": 0.05, "H": 0.129, "Si": 0.04, "O": 0.055}, "rms_displacement_by_axis_at_298_K_Å": {"Mg": {"c": 0.075, "perpendicular to c": 0.074}, "H": {"c": 0.148, "perpendicular to c": 0.139}, "Si": {"c": 0.056, "perpendicular to c": 0.062}, "O": {"c": 0.074, "perpendicular to c": 0.078}}}, "measured": ["Measured: heat capacity 462.4 J/(mol K) (phase A, 298 K).", "Measured: heat capacity 462.4 J/(mol K), or 15.94 J/(K·mol of atoms) (phase A, 298 K).", "Measured: heat capacity 15.94 J/(K·mol of atoms) (phase A, 298 K)."], "ground_state": {"method": "r²SCAN", "program": "dft", "energy_above_hull_meV_per_atom": 0, "magnetic_order": "none"}, "notes_on_the_results": {"notes": ["The zone's boundary is listed only where a wave doubles the cell. The softest mode there has 49% of its kinetic energy on O, 38% on Mg and 12% on Si, and moves the atoms mostly perpendicular to c."]}, "run_times": {"this_property": ["r²SCAN single point, 262 runs: from 28 s (58 atoms, 48 k-points) to 2.5 min (116 atoms, 24 k-points) on 16 vCPUs (Intel Xeon), summing to 5.6 h.", "r²SCAN DFPT permittivity and Born charges with their ground state (58 atoms, 3×3×3 k-mesh, further k-points of its own for the field's response): 61 s on 16 vCPUs (Intel Xeon).", "phonopy, phonon spectrum and thermal properties from given force constants (58 atoms): 26 s on 4 vCPUs (AMD EPYC).", "phonopy, phonon density of states from given force constants (58 atoms): 9 s on 4 vCPUs (AMD EPYC).", "phonopy, phonon dispersion from given force constants (58 atoms): 3 s on 4 vCPUs (AMD EPYC).", "Together these used 91 vCPU-hours."]}}